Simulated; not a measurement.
{"formula": "RuRh5B4", "space_group": "C2/m", "property": "optical response and colour of a metal", "method": {"name": "r²SCAN", "program": "dft", "known_error": "In our tests on 21 metals, its reflectance near 633 nm missed the measured one by 4 percentage points in the median, but by 19 to 28 in copper, TiN and AuAl₂, and in an earlier test by 38 in VN."}, "notes": ["The spectrum is that of independent particles, without local fields or spin–orbit coupling. The free electrons' damping isn't calculated, but taken as 0.1 eV. The transitions between bands are smeared by 0.1 eV, and their lifetimes, which would smooth peaks and dips, are left out.", "A reflectance is a flat surface's at normal incidence, and the colour is that of its mirror reflection in daylight. They and ε are means over polarisations. The film is free-standing and has that mean ε, and the sunlight is AM1.5G. The sphere is far smaller than the wavelength, and a value for a range is a mean over photon energy.", "The lowest plasmon is taken as the first energy at which ε₁ rises through zero with an ε₂ under 2, or under 5 if that zero is sharp."], "structure": {"cell": {"a": 13.998, "b": 2.877, "c": 5.616, "beta": 101.08}, "sites": [["Ru", "2a", 0, 0, 0], ["Rh", "2c", 0, 0, 0.5], ["Rh", "4i", 0.325, 0, 0.4195], ["Rh", "4i", 0.3253, 0, 0.9166], ["B", "4i", 0.1309, 0, 0.8118], ["B", "4i", 0.4361, 0, 0.7199]], "relaxed_in": "r²SCAN", "starting_structure": "a calculated one from the Alexandria database"}, "values": {"unscreened_plasma_energy_of_free_electrons_eV": 4.72, "least_unscreened_plasma_energy_over_polarisations_eV": 3.99, "polarisation_of_plasmon_and_onset": "in the direction in which the crystal conducts best", "lowest_plasmon_eV": null, "interband_onset_eV": null, "reflectance_percent": {"450 nm": 48, "550 nm": 53, "633 nm": 60, "650 nm": 61}, "permittivity_at_633_nm": {"ε1": -5.4, "ε2": 18}, "interband_ε2": {"0.5 eV": 93, "0.75 eV": 45, "1 eV": 33, "1.25 eV": 28, "1.5 eV": 26, "2 eV": 18, "3 eV": 12, "5 eV": 11}, "plasmonic_quality_−ε1/ε2_at_633_nm": 0.29, "colour_CIELAB": {"L*": 78, "a*": 3, "b*": 6, "C*": 7}, "sunlight_absorbed_by_an_opaque_piece_percent": 38, "daylight_through_a_10_nm_film_percent": 28, "width_of_hyperbolic_range_eV": 0.0, "absorption_of_a_small_sphere_in_water_um2_per_um3": {"400 to 700 nm": 18, "700 to 1350 nm": 4.6}, "mean_interband_ε2_from_800_to_2500_nm": 39}, "ground_state": {"method": "r²SCAN", "program": "dft", "energy_above_hull_meV_per_atom": 47, "magnetic_order": "none"}, "notes_on_the_results": {"notes": ["The free electrons' plasma energy is 4.72 eV (5.8 along b, 4.2 at 3° from a and 4.0 nearly perpendicular to the ab plane). The plasmon is given for light polarised in the direction in which the crystal conducts best. That polarisation's ε₁ first rises through zero at 3.06 eV, but with an ε₂ of 9.5 that is too damped to count as a plasmon. That polarisation has no plasmon up to 24 eV.", "For light polarised in the direction in which the crystal conducts best, the ε₂ of the transitions between bands is already over 1 at 0.3 eV, the lowest energy that is looked at, so no onset is given.", "At 633 nm, depending on the polarisation, the reflectance runs from 57 to 65%, a contrast of 8 points.", "The absorption of a small sphere of it in water has no strong, clear peak between 0.5 and 5 eV, but rises to 43 μm² per μm³ by 5 eV. The sphere's plasmon needs ε₁ near −3.5 and a small ε₂.", "From 4.73 eV to 7.45 eV, ε₁ is negative for one polarisation and positive for another, and that is the widest of several such stretches. But to count as hyperbolic it has to be larger in size than ε₂ in both, and no such range is 0.05 eV wide. Within that stretch it comes nearest at 6.60 eV, where ε is −1.5 + 8.1i at 8° from c and 2.6 + 7.2i nearly perpendicular to the bc plane."]}, "run_times": {"this_property": ["r²SCAN single point with independent-particle optics (10 atoms, 576 k-points, 144-point k-mesh for the optics, 126 bands, k·p interpolation between the k-points): 44 s on 16 vCPUs (AMD EPYC)."]}}